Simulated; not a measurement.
{"formula": "Cu3VSe4", "space_group": "P-43m", "property": "point defect", "of": {"defect": "Se vacancy"}, "method": {"name": "HSE06 supercell at one k-point, with the atoms held where r²SCAN left them after a search in PBEsol, and corrected for its size", "program": "VASP 6.6.1, with our DFT code for the band gap and the permittivities, and pydefect 0.10.1 for the correction", "known_error": "Seven anion vacancies' levels were 0.5 eV from measured ones on average."}, "notes": ["Charges from +2 to 0 were calculated, in a supercell of 48 atoms whose images lie 9.7 Å apart. There, at one mean-value k-point, away from Γ, VASP relaxed six defect structures with PBEsol, and then, with r²SCAN, the best at each charge that the defect held. A relaxation stops, often at its first step in the second functional, once it is predicted to gain under 4 meV more in the first or 8 meV in the second, and that gain is counted. One that runs out of steps may have up to 50 meV left. The size correction (after Kumagai and Oba) uses a static permittivity of 8.1.", "The remaining notes are on the crystal's structure and ground state.", "r²SCAN puts Cu's and Ag's filled d levels too high, so such a compound's gap is typically 0.6 to 1.1 eV too narrow, and can close."], "caution": "Some of these results are doubtful; see the notes after them.", "values": {"host_band_gap_eV": 1.73, "stable_charges": [1, 0], "further_charges_may_be_stable": true, "transition_levels": [{"charges": "+1/0", "above_valence_band_eV": 0.72, "below_conduction_band_eV": 1.01}]}, "structure": {"cell": {"a": 5.582}, "sites": [["Cu", "3c", 0, 0.5, 0.5], ["V", "1b", 0.5, 0.5, 0.5], ["Se", "4e", 0.2573, 0.2573, 0.2573]], "relaxed_in": "r²SCAN", "starting_structure": "a calculated one from the Materials Project"}, "ground_state": {"method": "r²SCAN", "program": "our DFT code", "energy_above_hull_meV_per_atom": 0, "magnetic_order": "none"}, "notes_on_the_results": {"notes": ["VASP then ran HSE06 on two of the defect's structures and on the perfect cell, with the atoms held. Those are the states that were stable in r²SCAN or might become so, and the hybrid hasn't tested any other charge. The valence-band top is the perfect cell's highest level, moved by r²SCAN's step from its k-point to the true top, and the gap of 1.7 eV is HSE06's by our DFT code.", "As the Fermi level rises through the gap, the defect's charge goes from +1 to 0. (+1/0) lies 0.72 eV above the valence-band top and 1.01 eV below the conduction-band bottom. No negative state was found to be stable in the gap.", "Counting from the valence-band top, the study from r²SCAN's energies, in the same gap, has (+1/0) at 0.80 eV.", "At a charge of +1, with one unpaired electron and 71% of the atoms' spin on one V, its nearest V (at first 2.35 Å away) moves about 0.15 Å outwards, and its 3 nearest Cu (at first 2.39 Å away) move about 0.4 Å outwards. At a charge of 0, its nearest V (at first 2.35 Å away) moves about 0.2 Å outwards, and its 3 nearest Cu (at first 2.39 Å away) move about 0.05 Å inwards.", "No run was made at a negative charge, since the search stops where PBEsol shows no level of the defect's own for more electrons, so such a state isn't ruled out."]}, "run_times": {"this_property": ["Our DFT code, r²SCAN single point (8 atoms, 54 k-points): 7 s on 4 vCPUs (AMD EPYC).", "Our DFT code, HSE06 single point with band energies (8 atoms, 5×5×5 k-mesh, bands at 4 k-points): 63 s on 16 vCPUs (AMD EPYC).", "Our DFT code, r²SCAN single point with band energies (8 atoms, 108 k-points, bands at 4 k-points): 13 s on 4 vCPUs (Intel Xeon).", "Our DFT code, r²SCAN DFPT Γ-point phonons, permittivity and Born charges with their ground state (8 atoms, 128 k-points, further k-points of its own for the field's response): 59 s on 4 vCPUs (AMD EPYC 9R45).", "pydefect, finite-size charge corrections, 7 runs: 2 to 4 s each on 4 vCPUs, summing to 17 s.", "Its runs, timed or not, include those on the perfect crystal, and the semilocal search for the defect's structures."]}}